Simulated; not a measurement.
{"formula": "V5Ni", "space_group": "Cmmm", "property": "magnetic moments under pressure", "method": {"name": "r²SCAN, from cells of slightly less and more volume with the shape and atoms relaxed, at 0 K", "program": "dft", "known_error": "In our tests of r²SCAN on three strongly magnetic metals, the net moment's fall with pressure was within 12% of the measured one in two of them, but three times too small in YFe₂, and in 29 crystals whose d ln m/d ln V was 1 or more, another meta-GGA found no magnetic order in half, and typically differed by a factor of two in the rest."}, "notes": ["The remaining notes are on the crystal's structure and ground state.", "r²SCAN can give a metal moments that are too large, or that the real one lacks, and can choose the wrong order."], "caution": "Some of these results are doubtful; see the notes after them.", "structure": {"cell": {"a": 4.12, "b": 8.945, "c": 4.16}, "sites": [["V", "2a", 0, 0, 0], ["V", "4i", 0, 0.333, 0], ["V", "4j", 0, 0.1656, 0.5], ["Ni", "2c", 0.5, 0, 0.5]], "relaxed_in": "r²SCAN", "starting_structure": "a calculated one from the Alexandria database"}, "values": {"log_moment_slope_with_log_volume": 4.8, "hydrostatic_bulk_modulus_GPa": 190}, "ground_state": {"method": "r²SCAN", "program": "dft", "energy_above_hull_meV_per_atom": 47, "magnetic_order": "antiferromagnetic"}, "notes_on_the_results": {"notes": ["With 2% less and more volume (steps of 0.02 in ln V), and the shape and atoms relaxed, in the same magnetic order, the pressure changes by +3.95 and −3.63 GPa, which is a bulk modulus of 190 GPa. Each 1% of volume changes a by 0.28%, b by 0.34% and c by 0.37%.", "The integral of the spin density's size, which is 0.37 μB per atom, changes by −9.72% when squeezed and by +9.48% when stretched, so d ln m/d ln V is 4.80.", "Its elastic constants didn't settle whether the structure is mechanically stable, and these results are for it with its symmetry kept."]}, "run_times": {"this_property": ["r²SCAN relaxation in a fixed cell, 6 runs (12 atoms, 576 k-points, spin-polarised): from 56 s (1 step) to 2.0 min (3 steps) on 16 vCPUs (Intel Xeon), summing to 8.0 min."]}}